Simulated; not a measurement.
{"formula": "HgIn2Se4", "space_group": "I-4", "property": "relaxed structure and ground state", "method": {"name": "vdW-DF-cx", "program": "VASP 6.6.1", "in_general": "The crystal is relaxed with density functional theory in VASP, a plane-wave PAW code, using vdW-DF-cx, a nonlocal van der Waals functional, with spin. DFT starts from a learned potential's guess (PET-MAD or PET-OMat) where that lies near the starting structure, and from the starting structure too where the guess goes far. A few collinear magnetic orders are tried wherever a moment survives, and the relaxation keeps the starting symmetry unless such an order lowers it. All this is at 0 K, for perfectly ordered crystals, without zero-point energy, spin–orbit coupling or a Hubbard U. VASP gives the energies, forces and stresses, and our own optimiser moves the atoms and the cell, with the stress corrected for the finite cutoff."}, "values": {"volume_Å3_per_atom": 28.29, "density_g_per_cm3": 6.26, "formation_energy_eV_per_atom": -0.41, "band_gap_eV": 0.47, "least_direct_gap_eV": 0.47, "magnetic_order": "none"}, "structure": {"cell": {"a": 5.852, "c": 11.565}, "sites": [["Hg", "2a", 0, 0, 0], ["In", "2b", 0, 0, 0.5], ["In", "2c", 0, 0.5, 0.25], ["Se", "8g", 0.2168, 0.2734, 0.6411]], "relaxed_in": "vdW-DF-cx", "starting_structure": "a measured one from the Crystallography Open Database", "before_relaxation": {"space_group": "I-4", "cell": {"a": 5.764, "c": 11.8}, "sites": [["Hg", "2a", 0, 0, 0], ["In", "2b", 0, 0, 0.5], ["In", "2c", 0, 0.5, 0.25], ["Se", "8g", 0.23, 0.27, 0.637]]}}, "measured": ["Measured at an unlisted temperature: a = 5.764 Å and c = 11.800 Å (Hahn et al., Zeitschrift für anorganische und allgemeine Chemie 279, 241, 1955; COD 1537377). The relaxed volume is 1.0% larger. In the measured cell, the relaxed fractional coordinates put every atom within 0.10 Å of its measured place."], "notes_on_the_results": {"notes": ["Relaxed HgIn₂Se₄: space group I-4, 7 atoms in the primitive cell, 28.29 Å³ per atom, 6.26 g/cm³", "Neighbours: Hg has 4 Se at 2.68 Å [HgSe₄ tetrahedron, angles 105 to 112°]. In1 has 4 Se at 2.61 Å [InSe₄ tetrahedron, angles 103 to 113°]. In2 has 4 Se at 2.63 Å [InSe₄ tetrahedron, angles 103 to 123°]. Se has 2 In at 2.61 and 2.63 Å and 1 Hg at 2.68 Å.", "Formation energy: −0.410 eV per atom, from β-Hg (space group I4/mmm; vdW-DF-cx puts this form 13 meV per atom lower than α-Hg), tetragonal In (space group I4/mmm) and trigonal Se (space group P3_121).", "Magnetism: no moments survive from a start with parallel spins.", "Band gap (vdW-DF-cx): 0.47 eV, direct, at Γ."]}, "run_times": {"this_calculation": ["VASP, vdW-DF-cx single point, 3 runs (7 atoms): from 32 s (3×3×3 k-mesh, spin-polarised, light settings) to 51 s (128 k-points) on 16 vCPUs, summing to 2.1 min.", "The learned potential PET-OMat, finite-difference Hessian to precondition DFT's relaxation (7 atoms): 10 s on 4 vCPUs (AMD EPYC).", "VASP, vdW-DF-cx relaxation (7 atoms, 4×4×4 k-mesh, 4 steps): 2.1 min on 16 vCPUs (AMD EPYC).", "VASP, vdW-DF-cx single point with band energies (7 atoms, 5×5×5 k-mesh, bands at 100 k-points): 1.9 min on 16 vCPUs (Intel Xeon).", "Together these used 98 vCPU-minutes."]}}